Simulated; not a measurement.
{"material": "amorphous Sn₅₀In₂₉Mg₂₁ oxide", "family": "amorphous oxide semiconductors", "design": {"base": "Sn", "second": "Mg", "second_percent": 21, "third": "In", "third_percent": 29, "fourth": null, "fourth_percent": 0}, "nominal_atomic_percent": {"In": 10.96, "Mg": 7.94, "O": 62.19, "Sn": 18.9}, "method": "One cell of this glass, which learned potentials quenched from the melt and DFT then relaxed. One cell's values scatter about the glass's. Springs kept the hot anions from pairing. So fast a quench leaves more disorder than a real glass has, and the composition may really crystallise or unmix. VASP then calculated the cells in r²SCAN+rVV10 at one k-point, without spin. A cell counts as relaxed if no force is over 0.15 eV/Å. A learned potential proposes how the ions follow a strain or a field, and directions in which it slides are pinned. That can leave one cell's modulus a fifth too high. The moduli are Voigt's averages, an upper bound. Neighbours are counted within 1.32 times the cation's usual distance to its three nearest anions, and their means are over the cations. The mean bond length averages each kind of bond's median. The formation energy is from the elements' crystals and molecules, whose runs had their own cutoff and k-meshes, with no correction. The electrons' responses are plain r²SCAN's. ε∞ is from our DFT code, by perturbation theory on a 3×3×3 mesh, with the cells as VASP had relaxed them. The ions' part of κ is VASP's, with Born charges from a finite field at one k-point. The spectrum is VASP's, of independent electrons on a 3×3×3 mesh, with the empty bands raised by HSE06's shift. Tauc's line is fitted where α is 30,000 to 200,000 per cm, and no gap is given where it ends well below the cells' lowest transitions. The index is at 633 nm, from our DFT code's ε∞, with that spectrum's dispersion.", "check_against_measurements": {"summary": "Against measurements on dense films and bulk glasses of oxides and oxynitrides, this method's mean error, and its root-mean-square error in a change, were: density 1% low and 5% (45 cases); Young's modulus 18% low and 21% (29 cases); index 1% high and 3% (34 cases); dielectric constant κ 3% low and 37% (76 cases); Tauc gap 13% low and 23% (31 cases, and 1 with no value). Over amorphous materials of all sorts, they were 1% high and 2% for 50 bond lengths, and 1% high and 13% for 53 coordination numbers. No formation energy or thermal conductivity was compared. Those cases had ε∞ from VASP's finite field at one k-point, so the index and κ with our DFT code's ε∞ haven't been compared with measurements.", "properties": {"density": {"bar": "met", "least_change_taken_as_resolved": "12%"}, "Young's modulus": {"bar": "missed, with an error in a change of 21% (23% among films), against a bar of 11% and 64% for predicting no change", "least_change_taken_as_resolved": "26%"}, "refractive index": {"bar": "missed, with an error in a change of 4.1% among films, against a bar of 3.5% and 19% for predicting no change", "least_change_taken_as_resolved": "7%"}, "dielectric constant κ": {"bar": "missed, with an error in a change of 37% (45% among films), against a bar of 15% and 90% for predicting no change", "least_change_taken_as_resolved": "57%"}, "mean bond length": {"bar": "missed, with an error in a change of 2.7% among films, against a bar of 2% and 22% for predicting no change", "least_change_taken_as_resolved": "4%"}, "mean coordination number": {"bar": "missed, with an error in a change of 13% (15% among films), against a bar of 10% and 69% for predicting no change", "least_change_taken_as_resolved": "17%"}}}, "atoms_in_the_cell": {"In": 10, "Mg": 8, "O": 61, "Sn": 19}, "density_g_per_cm3": 6.208, "youngs_modulus_gpa": 136.507, "mean_coordination": 5.649, "mean_bond_length_angstrom": 2.095, "formation_energy_ev_per_atom": -1.965, "static_dielectric_constant": 14.417, "refractive_index": 2.067, "bulk_modulus_gpa": 114.69, "shear_modulus_gpa": 52.437, "electronic_dielectric_constant": 4.081, "hse06_gap_between_levels_at_gamma_ev": 2.663, "failures": [], "structure_from_the_learned_potential": {"cubic_cell_side_angstrom": 10.702, "positions_angstrom": {"In": [[5.443, 6.237, 3.72], [7.146, 1.729, 8.697], [4.159, 1.238, 0.578], [5.133, 9.638, 9.093], [9.337, 3.75, 10.683], [9.353, 6.665, 6.562], [9.336, 2.7, 3.709], [3.809, 9.049, 4.548], [9.939, 0.891, 9.763], [2.166, 7.387, 6.808]], "Mg": [[4.059, 2.975, 3.412], [10.2, 9.002, 8.412], [10.654, 6.726, 10.1], [6.299, 3.538, 0.765], [4.558, 1.292, 6.352], [6.142, 8.524, 1.493], [7.53, 9.899, 7.093], [2.114, 9.575, 10.192]], "O": [[8.363, 8.434, 6.036], [8.737, 10.411, 8.558], [5.035, 5.467, 5.711], [7.308, 10.686, 5.239], [2.506, 6.041, 0.649], [6.523, 8.315, 8.158], [5.968, 7.247, 0.101], [9.079, 7.176, 8.839], [5.949, 0.346, 7.673], [7.415, 5.891, 6.681], [5.519, 5.939, 8.57], [0.319, 2.511, 0.572], [10.663, 3.744, 4.972], [6.518, 9.97, 2.809], [7.94, 1.44, 2.866], [5.515, 2.649, 4.951], [2.691, 0.465, 6.683], [1.098, 6.861, 8.476], [0.974, 0.132, 9.012], [7.603, 4.813, 10.415], [10.439, 1.127, 6.2], [2.611, 2.63, 4.759], [0.276, 8.274, 6.397], [9.541, 6.735, 1.17], [8.265, 2.944, 5.6], [8.098, 1.791, 0.067], [3.554, 0.23, 9.46], [3.965, 8.27, 6.681], [4.247, 7.743, 2.66], [2.836, 2.794, 10.064], [1.76, 9.914, 4.373], [6.374, 3.446, 7.709], [10.059, 4.898, 7.415], [0.306, 1.411, 3.524], [9.054, 4.074, 2.125], [1.979, 5.33, 6.29], [4.458, 0.294, 4.544], [10.152, 0.09, 1.1], [4.778, 4.656, 0.158], [3.171, 5.2, 8.788], [7.103, 4.909, 3.848], [7.258, 7.362, 2.871], [0.301, 8.636, 10.31], [9.877, 6.592, 4.373], [3.578, 8.286, 9.717], [2.532, 10.598, 1.189], [2.212, 7.318, 4.518], [3.817, 2.633, 7.567], [5.805, 8.063, 4.937], [5.762, 10.378, 0.346], [9.473, 9.188, 3.362], [0.983, 8.107, 2.362], [1.047, 2.919, 7.832], [5.414, 2.114, 2.165], [8.083, 9.142, 0.752], [9.133, 2.58, 8.656], [2.641, 2.558, 1.981], [3.635, 5.026, 3.394], [1.184, 5.004, 2.647], [5.603, 2.344, 10.033], [0.434, 4.796, 10.146]], "Sn": [[9.922, 2.961, 6.797], [7.288, 6.589, 9.448], [1.275, 4.873, 8.177], [8.718, 5.916, 2.845], [1.443, 1.008, 5.223], [6.646, 4.15, 5.824], [4.155, 6.458, 10.164], [0.376, 8.378, 4.34], [2.378, 1.486, 8.411], [1.781, 4.431, 4.543], [7.621, 8.926, 4.266], [1.879, 3.992, 0.746], [4.68, 3.785, 8.906], [5.678, 7.073, 6.774], [6.225, 1.042, 3.908], [9.968, 8.742, 1.331], [1.116, 1.083, 1.788], [7.553, 0.279, 1.236], [2.465, 6.689, 2.551]]}}, "structure_relaxed_by_dft": {"cubic_cell_side_angstrom": 10.695, "positions_angstrom": {"In": [[5.443, 6.228, 3.705], [7.142, 1.719, 8.69], [4.158, 1.238, 0.568], [5.119, 9.623, 9.067], [9.328, 3.754, 10.677], [9.355, 6.664, 6.568], [9.321, 2.693, 3.709], [3.818, 9.049, 4.552], [9.939, 0.9, 9.77], [2.177, 7.389, 6.812]], "Mg": [[4.049, 2.969, 3.416], [10.224, 9.025, 8.401], [10.65, 6.724, 10.09], [6.288, 3.535, 0.785], [4.555, 1.29, 6.341], [6.103, 8.522, 1.506], [7.528, 9.894, 7.09], [2.111, 9.559, 10.188]], "O": [[8.363, 8.431, 6.037], [8.728, 10.416, 8.557], [5.028, 5.464, 5.698], [7.294, 10.679, 5.238], [2.504, 6.041, 0.652], [6.529, 8.305, 8.158], [5.948, 7.243, 0.117], [9.076, 7.169, 8.834], [5.943, 0.339, 7.662], [7.418, 5.884, 6.637], [5.531, 5.93, 8.568], [0.319, 2.501, 0.557], [10.65, 3.736, 4.974], [6.507, 9.961, 2.808], [7.928, 1.443, 2.854], [5.503, 2.648, 4.942], [2.687, 0.456, 6.673], [1.097, 6.857, 8.471], [0.962, 0.116, 8.995], [7.59, 4.82, 10.435], [10.427, 1.12, 6.196], [2.604, 2.633, 4.764], [0.288, 8.286, 6.396], [9.526, 6.733, 1.163], [8.253, 2.93, 5.599], [8.091, 1.792, 0.071], [3.545, 0.218, 9.451], [3.982, 8.272, 6.699], [4.247, 7.747, 2.642], [2.834, 2.783, 10.063], [1.76, 9.918, 4.355], [6.37, 3.436, 7.694], [10.052, 4.893, 7.412], [0.301, 1.412, 3.523], [9.08, 4.07, 2.122], [1.979, 5.334, 6.284], [4.446, 0.305, 4.53], [10.148, 0.086, 1.109], [4.761, 4.645, 0.168], [3.174, 5.192, 8.778], [7.099, 4.885, 3.818], [7.257, 7.351, 2.869], [0.301, 8.63, 10.305], [9.888, 6.585, 4.372], [3.569, 8.271, 9.702], [2.53, 10.595, 1.185], [2.229, 7.33, 4.523], [3.815, 2.622, 7.567], [5.804, 8.055, 4.933], [5.751, 10.366, 0.337], [9.468, 9.181, 3.366], [0.982, 8.1, 2.362], [1.043, 2.909, 7.828], [5.403, 2.114, 2.162], [8.074, 9.132, 0.748], [9.126, 2.588, 8.658], [2.626, 2.568, 1.994], [3.638, 5.027, 3.379], [1.179, 5.013, 2.651], [5.608, 2.344, 10.027], [0.437, 4.797, 10.141]], "Sn": [[9.909, 2.956, 6.798], [7.288, 6.604, 9.468], [1.276, 4.865, 8.17], [8.723, 5.907, 2.843], [1.438, 1.01, 5.218], [6.639, 4.143, 5.81], [4.146, 6.445, 10.155], [0.381, 8.382, 4.342], [2.371, 1.475, 8.405], [1.77, 4.432, 4.541], [7.618, 8.921, 4.264], [1.884, 3.994, 0.742], [4.689, 3.782, 8.894], [5.687, 7.061, 6.767], [6.223, 1.044, 3.902], [9.961, 8.74, 1.335], [1.114, 1.086, 1.792], [7.533, 0.275, 1.228], [2.465, 6.691, 2.553]]}}, "run_times": ["r²SCAN response to a field in our DFT code, 4 runs (98 to 103 atoms): 27 to 36 s each on one H100."]}